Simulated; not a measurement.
{"formula": "SrCdBiI", "space_group": "R-3m", "property": "orbital make-up of the electronic states", "method": {"name": "r²SCAN+rVV10, with Löwdin's projections of the states", "program": "our DFT code", "known_error": "In our tests on 61 crystals, our DFT code and VASP agreed within 0.05 eV on a centre and 1 point on a share nine times in ten, but another choice of orbitals often changes a share by 10 to 60% of itself, and typically moves a centre by 0.1 eV, or by 0.3 for an early metal's d and 0.7 for a metal's p."}, "notes": ["Our DFT code projects the states on free atoms' orbitals, made orthogonal by Löwdin's method, and our own script averages over energy, so counts and shares are approximate.", "A shell's centre is the mean energy of the middle 80% of its filled states, over all its element's atoms, and its marks are the means around their 10% and 90% points. Its count includes its share of the bonds, so a formally empty shell has one too.", "In our tests against measurement (in arXiv:1505.05245 and arXiv:2007.11150), r²SCAN put the d states of Zn and Cd 1.6 to 3.2 eV too high.", "Energies are from the valence-band top, and states are counted down to −17 eV. A shell may have gaps between its marks, so its centre is a mean and needn't be a level. Weight in a distant band can pull a mark far out, and the centre too.", "The shares of the highest filled and the lowest empty state are means over any states that are degenerate with them. Those within 0.3 eV can differ, since a flatter band nearby can outweigh that state.", "The empty d shell of Sr is projected on for the shares, and not for the counts.", "The d shell of Sr is wide enough to take in part of the neighbours' states, so its weight in the filled states can be too high.", "These states are calculated without spin–orbit coupling, which would split Bi 6p and I 5p, and could mix or swap the make-up of the band edges.", "The remaining notes are on the crystal's structure and ground state.", "Without spin–orbit coupling, the gap in r²SCAN+rVV10 of a compound of Pb, Bi or Po can be far wider than the real one, as it is in PbTe and Bi₂Te₃.", "With spin–orbit coupling a gap in r²SCAN+rVV10 is usually too narrow, so it needn't be nearer the real one than the gap without."], "caution": "Some of these results are doubtful; see the notes after them.", "values": {"filled_shells": {"Cd 4d": {"electrons_per_atom": 10.0, "centre_eV": -8.95, "lower_mark_eV": -9.2, "upper_mark_eV": -8.7}, "Bi 6s": {"electrons_per_atom": 1.9, "centre_eV": -10.78, "lower_mark_eV": -11.2, "upper_mark_eV": -7.4}, "Bi 6p": {"electrons_per_atom": 4.7, "centre_eV": -2.03, "lower_mark_eV": -4.3, "upper_mark_eV": -0.7}, "I 5p": {"electrons_per_atom": 5.7, "centre_eV": -3.21, "lower_mark_eV": -3.8, "upper_mark_eV": -2.6}}, "shares_within_0.3_eV_of_the_valence_band_top_percent": {"Bi 6p": 79, "Sr 4d": 12, "I 5p": 3, "Cd 4d": 2, "the rest": 3}, "shares_within_0.3_eV_of_the_conduction_band_bottom_percent": {"Bi 6s": 11, "Bi 6p": 11, "Sr 4d": 3, "I 5p": 1, "Cd 4d": 1, "the rest": 74}, "shares_of_the_highest_filled_state_percent": {"Bi 6p": 80, "Sr 4d": 11, "I 5p": 4, "Cd 4d": 2, "the rest": 2}, "shares_of_the_lowest_empty_state_percent": {"Bi 6s": 13, "Bi 6p": 3, "Sr 4d": 1, "the rest": 83}}, "structure": {"cell": {"a": 4.809, "c": 44.414}, "sites": [["Sr", "6c", 0, 0, 0.09], ["Cd", "6c", 0, 0, 0.3107], ["Bi", "6c", 0, 0, 0.3788], ["I", "6c", 0, 0, 0.2038]], "relaxed_in": "r²SCAN+rVV10", "starting_structure": "a calculated one from the Alexandria database"}, "ground_state": {"method": "r²SCAN+rVV10", "program": "our DFT code", "energy_above_hull_meV_per_atom": 13, "magnetic_order": "none"}, "notes_on_the_results": {"notes": ["The rest of the states lies in shells that aren't named, such as most elements' outer s, or in no orbital, as between the atoms. At the conduction-band bottom it is so large that the named shells are a poor description. Most metals' empty p shells aren't projected on, so their neighbours' counts and shares take in part of that weight."]}, "run_times": {"this_property": ["Our DFT code, r²SCAN+rVV10 single point with density of states, 2 runs (8 atoms, 7×7×7 k-mesh, 14×14×14 k-mesh for the density of states): 52 to 67 s each on 16 vCPUs (Intel Xeon).", "Of these, the runs added for the analysis of the shells (methods run: r²SCAN+rVV10) used 14 vCPU-minutes.", "Of these, the runs added for the analysis of the band edges (methods run: r²SCAN+rVV10) used 18 vCPU-minutes.", "A calculation may also rest on runs that weren't added for it."]}}